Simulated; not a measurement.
{"material": "amorphous SiO₂/largely crystalline HfO₂ with an oxide layer of 75% Ac and 25% Eu", "family": "dipole layers between amorphous silica and largely crystalline hafnia", "design": {"dopant": "Eu", "codopant": "Ac", "share": 75}, "added_cations_1e14_per_cm2": {"Ac": 5.44, "Eu": 1.81}, "method": "Learned potentials made this structure. NEP89 quenched the two films, and PET-MAD relaxed them, and then, with every mass set to 25 u, melted the middle of the stack at 5000 K, held it at 3200 K for 4.5 ps, cooled it to 1400 K in 9 ps and then to 100 K, and relaxed it. r²SCAN in VASP at 420 eV (PAW, Γ point, dipole correction) then relaxed it for up to 12 steps, towards 0.12 eV/Å. Atoms tagged 0 stayed where the potentials put them, and those tagged 2 moved as one body. A threshold shift is the vacuum step of a blank, which is the same stack with a layer of HfO₂, less this stack's. The learned potential is poor for open 4f shells, so it melted Y in place of Eu, and only the DFT relaxation tells the two apart. There Eu is trivalent, with its 4f electrons held in the core, so their levels are left out of the gap. Our DFT code has no PAW file of Eu, Gd or Yb with 4f in the core, so VASP calculated these cells. The undoped ones are our DFT code's.", "check_against_measurements": "This method missed its check: for six elements, differences between mean shifts were 0.32 V off, where 0.25 was allowed and predicting no change gives 0.44. That supports a large change's direction, and not its size. The other quantities are unchecked. No measured shift was compared for Ac. No measured shift was compared for Eu.", "limits": "There is no silicon channel, gate metal or fixed charge, and the layer was put at the interface by hand. The potentials have no explicit long-range electrostatics. PET-MAD's energies favour large dipoles more than r²SCAN's do, so it probably exaggerates differences between layers. The slab's free faces can set its gap. The melt's height is fixed by an assumed volume for each oxide, which the added thickness mostly repeats.", "note": "This is one small glass. Its step scatters from glass to glass by 0.6 to 1.2 V, depending on the layer, so only the mean of many is a prediction. A state's shares are of its weight inside VASP's PAW spheres, and another division would give other shares.", "zero_of_the_shifts": "The blank only adds HfO₂ to HfO₂, which should shift nothing, yet its vacuum step lies 0.26 ± 0.05 V from that of the stack with no layer, for an unknown cause. So the zero of these shifts is unsure by about that much, and those from the blank were mostly more negative than the measured ones.", "threshold_shift_of_all_cells_V": {"mean": -0.591, "standard_error": 0.068, "cells": 127, "mean_from_the_stack_with_no_layer": -0.326}, "r2SCAN": {"vacuum_step_hafnia_less_silica_eV": -1.046, "slab_gap_eV": 3.827, "highest_filled_state_shares": {"O": 0.91, "Si": 0.0, "Hf": 0.03, "Ac": 0.06, "Eu": 0.0}, "lowest_empty_state_shares": {"O": 0.12, "Si": 0.0, "Hf": 0.88, "Ac": 0.0, "Eu": 0.0}, "threshold_shift_V": -0.538, "largest_force_left_eV_per_angstrom": 0.086, "dopants": {"Ac": {"effective_coordination_number": 5.92, "oxygen_bond_angstrom": 2.538, "share_of_its_oxygens_on_Si": 0.42, "share_of_its_oxygens_on_Hf": 0.58}, "Eu": {"effective_coordination_number": 5.64, "oxygen_bond_angstrom": 2.304, "share_of_its_oxygens_on_Si": 0.7, "share_of_its_oxygens_on_Hf": 0.3}}, "Si_O_Si_bridges": 43, "oxygens_on_one_Si": 10, "O_O_bonds": 0}, "structure_from_the_learned_potentials": {"cell_angstrom": [10.5, 10.5, 30.0], "elements": "O O Si O O O O Si O O O Si O O O Si O Si Si O O O O O O O Si O Si Si O O O Si O O Si O Si O Si O O O O Si O O Si O Si O O O O Si O O Si O O Si Si O O Si Si O Si Si O O O Hf O Hf O Hf Hf Hf Hf Hf O O O O O Hf O O O O O O O Hf O Hf O Hf O Hf O O Hf O Hf O Hf O O O Hf O O O O Hf O O O O O Hf O Hf Hf O O O Hf O Hf O O O O Hf O Hf O O O O O O Ac Eu O Ac O Ac O Ac O Eu O Ac O O O Ac O O", "tags": "01110110011110011111010011011001010100000110011000001100011110110000110111122212122222121112121122212221112212111122212212121121121111112222212111111111111111111111", "positions_angstrom": [[8.967, 6.445, 8.526], [10.249, 10.375, 13.206], [1.623, 3.328, 12.268], [4.913, 6.71, 10.164], [9.405, 0.626, 8.412], [6.624, 1.694, 10.72], [9.28, 5.116, 10.719], [9.169, 3.607, 6.657], [5.308, 5.463, 5.698], [10.415, 8.392, 14.977], [8.289, 9.717, 15.01], [8.702, 6.303, 11.706], [4.342, 8.114, 12.235], [7.286, 8.563, 8.29], [1.901, 3.538, 7.939], [0.943, 0.267, 12.201], [4.563, 0.197, 11.816], [2.044, 4.358, 9.326], [9.646, 10.378, 9.838], [3.051, 9.401, 10.092], [4.008, 9.13, 7.779], [3.642, 4.668, 9.444], [6.119, 5.39, 8.131], [0.86, 5.498, 9.2], [4.464, 2.77, 11.334], [0.052, 0.396, 15.829], [3.455, 10.267, 8.774], [8.732, 2.497, 12.314], [3.547, 9.437, 11.63], [6.698, 5.622, 6.579], [3.082, 10.198, 5.617], [8.512, 0.127, 10.966], [2.336, 0.606, 7.95], [6.449, 1.745, 14.37], [7.866, 4.524, 6.232], [1.462, 1.744, 12.674], [9.377, 0.523, 6.785], [7.292, 7.122, 6.224], [1.704, 3.716, 6.336], [3.676, 7.601, 5.483], [1.979, 0.696, 6.356], [0.517, 0.289, 10.64], [7.891, 5.647, 12.986], [3.804, 6.419, 7.663], [4.608, 0.813, 9.297], [4.537, 3.714, 12.648], [6.931, 0.834, 13.129], [8.884, 2.026, 6.333], [8.414, 7.812, 9.2], [9.402, 3.874, 8.242], [4.685, 5.792, 8.854], [0.396, 0.261, 6.208], [1.704, 3.48, 10.672], [2.988, 3.67, 13.182], [2.661, 4.949, 5.774], [9.754, 5.168, 9.147], [0.123, 4.007, 5.975], [0.58, 4.218, 13.087], [9.871, 9.919, 14.719], [4.921, 5.283, 12.412], [7.881, 7.324, 10.69], [7.172, 8.71, 6.656], [7.799, 1.335, 11.79], [5.434, 2.997, 13.838], [8.358, 9.813, 6.287], [4.127, 9.036, 6.162], [3.829, 6.07, 6.08], [2.122, 2.226, 5.78], [4.162, 6.542, 11.605], [5.063, 1.364, 10.758], [5.762, 9.239, 5.99], [9.668, 8.806, 9.461], [7.351, 9.662, 20.86], [4.392, 0.965, 17.641], [5.757, 7.726, 19.691], [3.831, 9.406, 22.982], [0.33, 5.525, 24.462], [2.078, 1.57, 24.085], [3.101, 6.001, 17.408], [7.327, 4.162, 22.992], [5.954, 2.793, 20.082], [2.08, 6.822, 24.09], [9.069, 5.572, 22.51], [7.331, 7.97, 24.517], [9.067, 0.322, 22.499], [0.329, 7.968, 24.513], [3.069, 6.045, 19.573], [0.329, 4.159, 22.987], [6.934, 4.674, 20.546], [8.329, 5.697, 18.037], [0.294, 5.778, 19.192], [5.582, 8.292, 22.701], [1.831, 4.123, 17.963], [2.078, 5.571, 22.507], [0.504, 9.493, 20.732], [10.28, 5.002, 17.213], [7.326, 2.717, 24.514], [7.328, 9.408, 22.982], [9.076, 3.046, 22.698], [9.087, 9.192, 20.047], [9.078, 8.292, 22.698], [0.328, 9.407, 22.983], [7.323, 0.275, 24.456], [7.584, 2.041, 20.728], [7.17, 7.33, 18.155], [8.467, 7.265, 20.088], [9.075, 1.571, 24.084], [5.577, 3.045, 22.701], [5.004, 5.885, 20.278], [5.58, 5.574, 22.508], [9.423, 0.558, 19.185], [0.033, 4.116, 20.96], [2.069, 0.254, 20.38], [1.247, 6.373, 16.65], [3.83, 0.272, 24.455], [2.08, 3.042, 22.695], [0.329, 2.715, 24.507], [9.569, 2.219, 20.306], [5.576, 0.322, 22.497], [3.829, 7.967, 24.512], [4.667, 1.203, 19.82], [2.079, 8.292, 22.698], [5.847, 10.02, 18.103], [5.58, 6.821, 24.095], [8.492, 8.864, 18.097], [5.489, 9.771, 20.128], [5.577, 1.568, 24.085], [4.024, 2.763, 16.997], [4.069, 4.019, 20.726], [0.321, 0.275, 24.455], [9.005, 5.368, 20.087], [2.653, 0.145, 18.494], [1.815, 4.425, 19.899], [10.479, 3.429, 15.963], [3.698, 7.865, 17.277], [2.727, 8.226, 14.834], [7.326, 5.525, 24.472], [9.078, 6.822, 24.094], [3.826, 2.714, 24.514], [3.829, 4.159, 22.989], [2.076, 0.32, 22.502], [5.378, 5.51, 18.357], [3.829, 5.524, 24.464], [1.228, 2.047, 20.209], [7.617, 2.607, 15.134], [9.296, 5.646, 15.477], [4.816, 8.863, 15.287], [8.424, 7.329, 14.579], [3.838, 5.167, 15.803], [1.396, 6.664, 13.746], [9.779, 7.17, 12.579], [1.595, 9.028, 16.838], [5.816, 0.854, 15.561], [5.94, 4.241, 16.446], [6.711, 7.296, 16.186], [9.111, 3.873, 13.964], [2.17, 9.713, 12.465], [8.081, 0.734, 17.132], [6.36, 2.451, 18.158], [9.308, 3.482, 18.837], [2.603, 6.291, 11.719], [2.111, 2.557, 15.623], [3.302, 0.209, 16.058], [3.68, 9.454, 20.879]]}, "structure_after_r2SCAN": {"cell_angstrom": [10.5, 10.5, 30.0], "elements": "O O Si O O O O Si O O O Si O O O Si O Si Si O O O O O O O Si O Si Si O O O Si O O Si O Si O Si O O O O Si O O Si O Si O O O O Si O O Si O O Si Si O O Si Si O Si Si O O O Hf O Hf O Hf Hf Hf Hf Hf O O O O O Hf O O O O O O O Hf O Hf O Hf O Hf O O Hf O Hf O Hf O O O Hf O O O O Hf O O O O O Hf O Hf Hf O O O Hf O Hf O O O O Hf O Hf O O O O O O Ac Eu O Ac O Ac O Ac O Eu O Ac O O O Ac O O", "tags": "01110110011110011111010011011001010100000110011000001100011110110000110111122212122222121112121122212221112212111122212212121121121111112222212111111111111111111111", "positions_angstrom": [[8.967, 6.445, 8.526], [10.206, 10.397, 13.081], [1.645, 3.335, 12.224], [4.914, 6.755, 10.12], [9.405, 0.626, 8.412], [6.646, 1.721, 10.606], [9.227, 5.094, 10.693], [9.169, 3.607, 6.657], [5.308, 5.463, 5.698], [10.351, 8.452, 14.87], [8.24, 9.836, 14.869], [8.631, 6.3, 11.644], [4.334, 8.133, 12.209], [7.286, 8.563, 8.29], [1.901, 3.538, 7.939], [0.936, 0.292, 12.134], [4.566, 0.23, 11.79], [2.049, 4.366, 9.321], [9.652, 10.354, 9.813], [3.054, 9.396, 10.079], [4.008, 9.13, 7.779], [3.646, 4.67, 9.426], [6.119, 5.39, 8.131], [0.86, 5.498, 9.2], [4.475, 2.801, 11.235], [0.032, 0.467, 15.679], [3.455, 10.267, 8.774], [8.786, 2.46, 12.161], [3.551, 9.466, 11.615], [6.698, 5.622, 6.579], [3.082, 10.198, 5.617], [8.481, 0.062, 10.9], [2.336, 0.606, 7.95], [6.418, 1.746, 14.229], [7.866, 4.524, 6.232], [1.455, 1.756, 12.628], [9.377, 0.523, 6.785], [7.292, 7.122, 6.224], [1.704, 3.716, 6.336], [3.676, 7.601, 5.483], [1.979, 0.696, 6.356], [0.521, 0.311, 10.571], [7.768, 5.67, 12.886], [3.804, 6.419, 7.663], [4.608, 0.813, 9.297], [4.538, 3.747, 12.546], [6.907, 0.846, 12.988], [8.884, 2.026, 6.333], [8.414, 7.812, 9.2], [9.402, 3.874, 8.242], [4.685, 5.792, 8.854], [0.396, 0.261, 6.208], [1.705, 3.458, 10.63], [3.01, 3.668, 13.11], [2.661, 4.949, 5.774], [9.754, 5.168, 9.147], [0.123, 4.007, 5.975], [0.613, 4.224, 13.047], [9.827, 9.975, 14.6], [4.924, 5.312, 12.323], [7.819, 7.334, 10.649], [7.172, 8.71, 6.656], [7.808, 1.322, 11.679], [5.476, 3.035, 13.687], [8.358, 9.813, 6.287], [4.127, 9.036, 6.162], [3.829, 6.07, 6.08], [2.122, 2.226, 5.78], [4.145, 6.575, 11.552], [5.087, 1.385, 10.726], [5.762, 9.239, 5.99], [9.69, 8.782, 9.43], [7.283, 9.691, 20.551], [4.424, 1.126, 17.319], [5.707, 7.766, 19.417], [3.777, 9.465, 22.655], [0.276, 5.584, 24.135], [2.024, 1.628, 23.758], [3.094, 6.006, 17.176], [7.273, 4.221, 22.665], [5.919, 2.903, 19.744], [2.026, 6.88, 23.763], [9.015, 5.631, 22.183], [7.277, 8.028, 24.19], [9.013, 0.38, 22.172], [0.275, 8.026, 24.186], [3.014, 6.133, 19.357], [0.275, 4.218, 22.66], [6.983, 4.685, 20.383], [8.298, 5.743, 17.824], [0.259, 5.83, 18.947], [5.528, 8.35, 22.374], [1.836, 4.165, 17.765], [2.024, 5.63, 22.18], [0.479, 9.518, 20.439], [10.239, 5.047, 17.007], [7.272, 2.776, 24.188], [7.274, 9.467, 22.655], [9.022, 3.104, 22.371], [9.053, 9.262, 19.79], [9.024, 8.35, 22.371], [0.274, 9.466, 22.656], [7.269, 0.334, 24.129], [7.494, 2.054, 20.389], [7.196, 7.409, 17.987], [8.431, 7.326, 19.827], [9.021, 1.63, 23.757], [5.523, 3.104, 22.374], [4.909, 5.98, 20.02], [5.526, 5.632, 22.181], [9.423, 0.616, 18.988], [-0.013, 4.178, 20.678], [2.003, 0.336, 20.072], [1.256, 6.35, 16.397], [3.776, 0.331, 24.128], [2.026, 3.101, 22.368], [0.275, 2.774, 24.18], [9.502, 2.282, 20.072], [5.522, 0.381, 22.17], [3.775, 8.025, 24.185], [4.689, 1.297, 19.523], [2.025, 8.351, 22.371], [5.782, 10.058, 17.824], [5.526, 6.88, 23.768], [8.493, 8.931, 17.862], [5.432, 9.857, 19.807], [5.523, 1.626, 23.758], [3.977, 2.881, 16.598], [3.989, 4.085, 20.475], [0.267, 0.333, 24.128], [8.962, 5.424, 19.835], [2.611, 0.395, 18.226], [1.785, 4.5, 19.672], [10.313, 3.422, 15.853], [3.613, 7.886, 17.199], [2.641, 8.336, 14.724], [7.272, 5.584, 24.145], [9.024, 6.881, 23.767], [3.772, 2.773, 24.187], [3.775, 4.217, 22.662], [2.022, 0.378, 22.175], [5.326, 5.396, 18.214], [3.775, 5.583, 24.137], [1.136, 2.104, 19.986], [7.599, 2.594, 14.983], [9.306, 5.739, 15.314], [4.78, 8.833, 15.211], [8.339, 7.427, 14.439], [3.984, 5.548, 15.522], [1.367, 6.697, 13.695], [9.731, 7.149, 12.478], [1.555, 9.06, 16.715], [5.764, 0.874, 15.413], [5.974, 4.425, 16.131], [6.672, 7.256, 16.058], [9.079, 3.911, 13.824], [2.162, 9.755, 12.409], [8.079, 0.897, 16.94], [6.284, 2.528, 17.833], [9.235, 3.524, 18.604], [2.594, 6.296, 11.617], [1.922, 2.397, 15.474], [3.27, 0.267, 15.86], [3.622, 9.55, 20.568]]}, "run_times": ["melt and quench of 2 cells with the learned potential PET-MAD, 64 runs (164 atoms): 3,180 to 7,196 s each on 4 vCPUs (AMD EPYC).", "r²SCAN relaxation in VASP, 128 runs (164 atoms): 1,221 to 12,076 s each on 16 vCPUs (AMD EPYC, Intel Xeon).", "HSE06 single point in VASP, 4 runs (164 atoms): 1,514 to 2,201 s each on 16 vCPUs (AMD EPYC)."]}